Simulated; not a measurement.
{"formula": "Cs3PuNb2O8", "space_group": "P-3m1", "property": "relaxed structure and formation energy", "method": {"name": "r²SCAN", "program": "dft", "known_error": "On compounds of Pa to Cm in our tests, with or without rVV10, it missed over 50 measured formation enthalpies by 0.07 to 0.08 eV per atom and 147 volumes by 2.2% on average."}, "notes": ["A learned potential took the relaxation's first steps, and DFT finished it. No distortion of lower symmetry was looked for, except any that an order of spins or orbitals brings, so the crystal may be unstable against one.", "The values with spin–orbit coupling rest on a further run, with no atom moved and the spins started along c. All the others leave it out. With Pa to Cm we haven't tested the coupling's effect on the formation energy against measurement, and it can differ much between functionals and between programs.", "The hull is built from a list of measured and predicted phases of these elements, in the same method. Most of those were relaxed by a learned potential and then loosely by DFT, which in a few left the potential's cell as it was.", "In our tests the cohesive energies of 22 transition metals missed by 0.4 eV per atom on average, and a compound carries its elements' errors in proportion.", "In our tests the cohesive energies of Th to Cm missed by up to 1 eV per atom.", "The density takes Pu's mass number as 244.", "A label such as Cs1 counts that element's sites, in the structure's order.", "The formation energy is relative to bcc Cs, distorted δ-Pu (not its usual form, antiferromagnetic in r²SCAN, unlike the real metal), bcc Nb and O₂ molecules.", "Our list of phases has no other structure of this formula, so none was compared.", "A partly filled 5f shell has several states in r²SCAN, and a calculation can end in one that is up to 0.1 eV per atom above the lowest, with another gap and another ranking of the magnetic orders.", "The moments on plutonium are the spins alone, without the orbital moment, which opposes the spin and is usually as large or larger. The real moments on plutonium, and their order, may be quite different, or they may vanish. With five 5f electrons plutonium's real moment is about 1 μB at most, and with six it is zero, so a larger spin here doesn't mean a larger real moment.", "Plutonium has no stable isotope, so this crystal is radioactive.", "Its gap is called direct or indirect in the zone of the magnetic cell, which is twice as large as the crystal's primitive cell and folds its bands. r²SCAN puts the filled 5f levels of plutonium too high and the empty ones too low, so the real gap may be much wider than r²SCAN's, as it was by 1.5 to 2 eV in our tests of three dioxides.", "With spin–orbit coupling a gap in r²SCAN is usually too narrow, so it needn't be nearer the real one than the gap without.", "r²SCAN can choose the wrong magnetic order, or give one to a crystal that really has none."], "caution": "Some of these results are doubtful; see the notes after them.", "values": {"formation_energy_eV_per_atom": -2.755, "energy_above_hull_meV_per_atom": 6, "cohesive_energy_eV_per_atom": 5.67, "band_gap_eV": 1.18, "gap_is_direct": true, "least_direct_gap_eV": 1.18, "density_g_per_cm3": 5.36, "volume_Å3_per_atom": 21.18, "magnetic_order": "antiferromagnetic", "kind_of_order_is_decided_in_this_method": false, "net_moment_μB_per_formula_unit": 0.0, "formation_energy_with_spin_orbit_eV_per_atom": -2.747, "band_gap_with_spin_orbit_eV": 0.97, "dimensions_of_bonding": 3, "is_polar": false, "nearest_neighbours_Å": {"Nb–O": 1.79, "Pu–O": 2.37, "Cs–O": 2.84}, "neighbours": {"Cs1": "12 O (6 at 3.40 and 6 at 3.71 Å)", "Cs2": "7 O (1 at 2.84 and 6 at 3.22 Å) [3 more O at 3.58 Å]", "Pu": "6 O at 2.37 Å [PuO₆ octahedron]", "Nb": "4 O (1 at 1.79 and 3 at 1.88 Å) [NbO₄ tetrahedron]", "O1": "1 Nb at 1.79 Å and 4 Cs (1 at 2.84 and 3 at 3.71 Å)", "O2": "1 Nb at 1.88 Å, 1 Pu at 2.37 Å and 3 Cs (2 at 3.22 and 1 at 3.40 Å)"}, "shortest_distances_of_other_pairs_Å": {"Cs–Nb": 3.7}, "lowest_mixture_of_other_formulas": [{"formula": "CsNbO3", "space_group": "P2_1/c", "share_of_atoms": 0.429, "formation_energy_eV_per_atom": -2.732, "structure_is_from": "the Materials Project"}, {"formula": "Cs3NbO4", "space_group": "Pnma", "share_of_atoms": 0.343, "formation_energy_eV_per_atom": -2.375, "structure_is_from": "Alexandria"}, {"formula": "Pu5O9", "space_group": "P-1", "share_of_atoms": 0.2, "formation_energy_eV_per_atom": -3.558, "structure_is_by_analogy": true}, {"formula": "NbO", "space_group": "Pm-3m", "share_of_atoms": 0.029, "formation_energy_eV_per_atom": -2.218, "structure_is_from": "the Materials Project"}], "energy_above_that_mixture_meV_per_atom": 6}, "structure": {"cell": {"a": 6.397, "c": 8.366}, "sites": [["Cs", "1a", 0, 0, 0], ["Cs", "2d", "1/3", "2/3", 0.2925], ["Pu", "1b", 0, 0, 0.5], ["Nb", "2d", "1/3", "2/3", 0.7388], ["O", "2d", "1/3", "2/3", 0.9529], ["O", "6i", 0.1734, 0.8266, 0.6648]], "relaxed_in": "r²SCAN", "before_relaxation": {"source": "a calculated one from the Alexandria database", "space_group": "P-3m1", "cell": {"a": 6.451, "c": 8.505}, "sites": [["Cs", "1a", 0, 0, 0], ["Cs", "2d", "1/3", "2/3", 0.2841], ["Pu", "1b", 0, 0, 0.5], ["Nb", "2d", "1/3", "2/3", 0.7321], ["O", "2d", "1/3", "2/3", 0.9466], ["O", "6i", 0.1716, 0.8284, 0.6598]]}}, "notes_on_the_results": {"notes": ["The lowest orders that were compared lie within 1 meV per magnetic atom of each other, so in this method the crystal would order only below about 10 K, if at all, unless other pairs of spins couple more strongly.", "Through its 6 O, Pu shares corners with 6 Nb. Through its 4 O, Nb shares corners with 3 Pu. That count leaves out Cs.", "The magnetic order is undecided, since the lowest states are too close to rank with confidence.", "The gap depends on the order: in r²SCAN and on the same k-points, another state, with a net moment of 5.0 μB per formula unit, has a gap that is 0.14 eV narrower.", "A distortion to a lower symmetry strains the crystal by up to 0.4% and shifts atoms by up to 0.04 Å, which is averaged out in the structure that is given. Before that averaging, Pu has 6 O (4 at 2.35 and 2 at 2.40 Å)."]}, "run_times": {"relaxation_and_ground_state": ["The learned potential PET-OMat, first guess at the structure, which DFT may not use (14 atoms): 8 s on 4 vCPUs (Intel Xeon).", "r²SCAN single point, 4 runs (14 atoms, spin-polarised): from 32 s (60 k-points, light settings) to 56 s (144 k-points, light settings) on 4 vCPUs, summing to 2.7 min.", "r²SCAN single point, 18 runs (spin-polarised): from 9 s (28 atoms, 30 k-points, light settings) to 95 s (28 atoms, 72 k-points) on 16 vCPUs, summing to 10 min.", "r²SCAN relaxation, 3 runs (spin-polarised): from 85 s (14 atoms, 144 k-points, 8 steps) to 2.6 min (14 atoms, 36 k-points, 14 steps) on 16 vCPUs, summing to 6.2 min.", "r²SCAN single point with band energies, 3 runs (28 atoms, spin-polarised): from 39 s (12 k-points, bands at 13 k-points) to 1.8 min (72 k-points, bands at 20 k-points) on 16 vCPUs (Intel Xeon), summing to 4.3 min.", "r²SCAN+SOC single point with band energies, 2 runs (28 atoms, 12 k-points): 5.2 min (bands at 13 k-points) and 41 min (with a search for the band edges over many further k-points) on 16 vCPUs.", "Together these used 18 vCPU-hours."]}}